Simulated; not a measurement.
{"material": "amorphous Hf₀.₈Mg₀.₂O₁.₈ on monolayer MoSe₂", "family": "amorphous insulators on monolayer channels", "design": {"channel": "MoSe2", "host": "Hf", "guest": "Mg", "share": 0.2, "nitrogen": 0}, "what": "one cell of amorphous Hf₀.₈Mg₀.₂O₁.₈", "formula": "Hf28Mg7O63", "method": "Quenched from the melt with the learned potential PET-MAD, which also gave the vibrations, and relaxed with its cell in r²SCAN (our DFT code). The gap with vibrations is from one snapshot, so its difference from the gap at rest is noisy. A gap is at Γ. It passes over one filled level for every 20 anions, and up to as many empty ones that are spread over fewer than ten atoms. The optical permittivity is from r²SCAN in VASP.", "check_against_measurements": {"summary": "This method failed its check, against 20 barriers for holes by photoemission on MoS₂ and WS₂ of one or more layers. A change of insulator was 1.31 eV off (root mean square), where 0.5 was allowed and predicting no change gives 1.28. The values were 1.0 eV off, and the worst, one each of TiO₂ and ZnO, 2.5 eV. Three changes of channel on silica were 0.95 eV off, against 0.57. Six conduction edges by internal photoemission were from 0.4 eV too low to 1.4 eV too high. These figures are from before hydrogen was tethered to the anions in the melt. The channel's gap, which the barrier for electrons subtracts, is unchecked, as are the density, the permittivity and the bonds.", "properties": {}}, "caveats": ["By our own rule, a cell is partly crystallised if its cations' strongest Bragg peak is over half a perfect crystal's. Glassy ones have 0.15 to 0.4 of it, and some lie between.", "The hybrid's gaps of these glasses can miss those of real films by about 2 eV either way. Silica's is 9.9 eV against a measured 8.9 (Afanas'ev and Stesmans, 2000)."], "quench_ps": 13.8, "partly_crystallised": false, "density_g_cm3": 8.569, "optical_permittivity_zz": 4.044, "gap_ev": {"r2scan": 4.522, "hse06": 5.593, "dielectric_dependent_pbe0": 6.321, "dielectric_dependent_pbe0_with_vibrations": 5.755}, "cations": {"Hf": {"anions_around": 6.5, "median_bond_angstrom": 2.126}, "Mg": {"anions_around": 5.0, "median_bond_angstrom": 2.053}}, "largest_force_left_ev_angstrom": 0.045, "structure_from_learned_potential": {"lattice_angstrom": [[10.638, 0.0, 0.0], [0.0, 10.638, 0.0], [0.0, 0.0, 10.638]], "sites_fractional": [["Hf", 0.2728, 0.3997, 0.6872], ["O", 0.9771, 0.3442, 0.1198], ["O", 0.4454, 0.4864, 0.6387], ["O", 0.0108, 0.4754, 0.8615], ["Hf", 0.8257, 0.6441, 0.4854], ["Hf", 0.8045, 0.2064, 0.3941], ["Mg", 0.1831, 0.4119, 0.3781], ["Hf", 0.7057, 0.8193, 0.7985], ["O", 0.8096, 0.0259, 0.4711], ["O", 0.7861, 0.8988, 0.1675], ["O", 0.1749, 0.502, 0.5426], ["Hf", 0.4207, 0.6775, 0.7206], ["O", 0.2718, 0.0531, 0.732], ["O", 0.32, 0.0429, 0.4534], ["O", 0.5398, 0.8515, 0.6791], ["Hf", 0.1366, 0.6901, 0.514], ["Hf", 0.9294, 0.3479, 0.633], ["O", 0.1118, 0.2892, 0.6718], ["Hf", 0.2147, 0.134, 0.9128], ["Mg", 0.6914, 0.1693, 0.6875], ["O", 0.2729, 0.711, 0.0693], ["O", 0.047, 0.7413, 0.9142], ["O", 0.5517, 0.076, 0.5924], ["O", 0.5169, 0.3575, 0.4081], ["Mg", 0.6448, 0.4669, 0.6561], ["Hf", 0.8732, 0.4876, 0.1951], ["O", 0.7968, 0.674, 0.8982], ["O", 0.8957, 0.1089, 0.2618], ["Hf", 0.2391, 0.0949, 0.2681], ["Hf", 0.9023, 0.7666, 0.0572], ["Hf", 0.6721, 0.913, 0.5306], ["O", 0.0914, 0.9809, 0.9017], ["O", 0.4045, 0.1883, 0.2651], ["O", 0.3313, 0.4847, 0.3096], ["Hf", 0.3533, 0.8535, 0.4162], ["Hf", 0.9227, 0.058, 0.8301], ["O", 0.7764, 0.7716, 0.6305], ["Hf", 0.4115, 0.8603, 0.0404], ["O", 0.5499, 0.9174, 0.1462], ["O", 0.0546, 0.7271, 0.6802], ["Hf", 0.6484, 0.5676, 0.9692], ["O", 0.9685, 0.2299, 0.4956], ["O", 0.8316, 0.9076, 0.9291], ["O", 0.0441, 0.209, 0.9049], ["O", 0.852, 0.2444, 0.7718], ["Mg", 0.1686, 0.7851, 0.1987], ["Hf", 0.5704, 0.29, 0.2296], ["O", 0.1707, 0.1328, 0.1017], ["O", 0.5339, 0.8854, 0.4077], ["O", 0.749, 0.3487, 0.2684], ["O", 0.0352, 0.0182, 0.6709], ["O", 0.5013, 0.654, 0.2841], ["Hf", 0.4725, 0.5426, 0.4348], ["O", 0.5912, 0.6472, 0.7931], ["Hf", 0.9078, 0.3363, 0.9431], ["Hf", 0.1506, 0.8735, 0.7551], ["O", 0.5912, 0.1841, 0.0694], ["O", 0.3303, 0.2585, 0.5747], ["O", 0.7596, 0.9994, 0.7256], ["O", 0.9837, 0.7582, 0.4343], ["O", 0.6102, 0.4143, 0.8429], ["O", 0.3958, 0.6918, 0.5328], ["O", 0.0099, 0.6058, 0.1122], ["O", 0.2318, 0.8472, 0.5758], ["O", 0.0924, 0.0058, 0.3885], ["Hf", 0.145, 0.1317, 0.5442], ["O", 0.7424, 0.305, 0.5678], ["Hf", 0.4545, 0.0022, 0.7686], ["Hf", 0.1478, 0.5804, 0.9624], ["O", 0.3255, 0.2937, 0.857], ["Hf", 0.4595, 0.1779, 0.4602], ["O", 0.9209, 0.5153, 0.376], ["Hf", 0.9198, 0.9276, 0.3337], ["O", 0.0144, 0.8651, 0.175], ["O", 0.1737, 0.2356, 0.3764], ["O", 0.5177, 0.4286, 0.0873], ["Hf", 0.6902, 0.0104, 0.05], ["O", 0.8616, 0.5263, 0.6451], ["O", 0.2721, 0.5702, 0.8001], ["Mg", 0.6361, 0.7844, 0.2492], ["O", 0.5778, 0.9163, 0.9122], ["O", 0.3089, 0.9135, 0.2201], ["O", 0.8377, 0.14, 0.9964], ["O", 0.6269, 0.1495, 0.3506], ["O", 0.6525, 0.568, 0.4943], ["O", 0.5067, 0.6802, 0.0305], ["O", 0.2294, 0.7197, 0.352], ["Hf", 0.504, 0.2908, 0.9295], ["O", 0.7582, 0.7985, 0.3896], ["O", 0.3385, 0.8246, 0.8254], ["Hf", 0.3847, 0.5634, 0.1464], ["O", 0.3727, 0.0333, 0.9597], ["O", 0.5575, 0.1578, 0.815], ["Mg", 0.9882, 0.1572, 0.1171], ["O", 0.7609, 0.6465, 0.1433], ["O", 0.2512, 0.465, 0.0606], ["Mg", 0.9389, 0.6322, 0.7816], ["O", 0.7738, 0.436, 0.026]]}, "structure_after_r2scan": {"lattice_angstrom": [[10.556, -0.345, 0.242], [-0.345, 10.631, -0.097], [0.242, -0.097, 10.682]], "sites_fractional": [["Hf", 0.2711, 0.3806, 0.699], ["O", 0.9761, 0.3633, 0.1061], ["O", 0.4363, 0.4825, 0.6359], ["O", 0.013, 0.4747, 0.8489], ["Hf", 0.8228, 0.6558, 0.4842], ["Hf", 0.8128, 0.2198, 0.3865], ["Mg", 0.1578, 0.386, 0.397], ["Hf", 0.7035, 0.8193, 0.7972], ["O", 0.8159, 0.0445, 0.4744], ["O", 0.786, 0.9077, 0.1592], ["O", 0.138, 0.4896, 0.5621], ["Hf", 0.4175, 0.6705, 0.7192], ["O", 0.2749, 0.0436, 0.7372], ["O", 0.3366, 0.0289, 0.45], ["O", 0.539, 0.8473, 0.6783], ["Hf", 0.1329, 0.6839, 0.5168], ["Hf", 0.9502, 0.3677, 0.6172], ["O", 0.1131, 0.2643, 0.6566], ["Hf", 0.2133, 0.1279, 0.9267], ["Mg", 0.7012, 0.1706, 0.6847], ["O", 0.2682, 0.7049, 0.0748], ["O", 0.0547, 0.7419, 0.9105], ["O", 0.5579, 0.0734, 0.5902], ["O", 0.5183, 0.3585, 0.4028], ["Mg", 0.6525, 0.4613, 0.6459], ["Hf", 0.867, 0.5005, 0.1837], ["O", 0.7945, 0.6803, 0.8938], ["O", 0.9167, 0.1163, 0.2648], ["Hf", 0.2414, 0.0864, 0.2734], ["Hf", 0.9021, 0.7822, 0.053], ["Hf", 0.675, 0.9191, 0.5324], ["O", 0.0814, 0.9822, 0.906], ["O", 0.4123, 0.1783, 0.2633], ["O", 0.3161, 0.4706, 0.3205], ["Hf", 0.3583, 0.8404, 0.4089], ["Hf", 0.9263, 0.0639, 0.8222], ["O", 0.7741, 0.7837, 0.6271], ["Hf", 0.4079, 0.8566, 0.0472], ["O", 0.5463, 0.9178, 0.1506], ["O", 0.0466, 0.7257, 0.68], ["Hf", 0.6427, 0.5705, 0.9695], ["O", 0.9761, 0.3165, 0.4429], ["O", 0.8303, 0.9122, 0.9234], ["O", 0.0528, 0.2152, 0.9085], ["O", 0.8664, 0.246, 0.7604], ["Mg", 0.1468, 0.7619, 0.2066], ["Hf", 0.5735, 0.2886, 0.2232], ["O", 0.1744, 0.1417, 0.1136], ["O", 0.5415, 0.8785, 0.4099], ["O", 0.7548, 0.3482, 0.2575], ["O", 0.0377, 0.0042, 0.6751], ["O", 0.492, 0.6558, 0.2917], ["Hf", 0.4638, 0.5363, 0.4372], ["O", 0.5819, 0.6504, 0.8007], ["Hf", 0.9025, 0.3348, 0.9354], ["Hf", 0.148, 0.8643, 0.7652], ["O", 0.5928, 0.1848, 0.0618], ["O", 0.3514, 0.2428, 0.5978], ["O", 0.7576, 0.0045, 0.7283], ["O", 0.9916, 0.7657, 0.4391], ["O", 0.6072, 0.4172, 0.8368], ["O", 0.3744, 0.6813, 0.535], ["O", 0.011, 0.6254, 0.1122], ["O", 0.23, 0.8492, 0.5713], ["O", 0.0984, 0.0025, 0.4016], ["Hf", 0.1788, 0.1002, 0.5624], ["O", 0.7519, 0.3054, 0.5643], ["Hf", 0.4562, 0.9958, 0.7708], ["Hf", 0.1474, 0.5779, 0.965], ["O", 0.3266, 0.2891, 0.8618], ["Hf", 0.4693, 0.1744, 0.4597], ["O", 0.9019, 0.5424, 0.3583], ["Hf", 0.9278, 0.9373, 0.3389], ["O", 0.0168, 0.8717, 0.1786], ["O", 0.2047, 0.2175, 0.4067], ["O", 0.5103, 0.426, 0.0915], ["Hf", 0.689, 0.0126, 0.0472], ["O", 0.8563, 0.5317, 0.6401], ["O", 0.2709, 0.5592, 0.8048], ["Mg", 0.6371, 0.7904, 0.2509], ["O", 0.5733, 0.9162, 0.9131], ["O", 0.303, 0.906, 0.2236], ["O", 0.8377, 0.1467, 0.9959], ["O", 0.632, 0.1529, 0.3442], ["O", 0.6427, 0.5775, 0.4984], ["O", 0.5024, 0.6766, 0.0403], ["O", 0.2265, 0.7021, 0.3478], ["Hf", 0.5055, 0.2882, 0.9293], ["O", 0.7668, 0.8088, 0.3866], ["O", 0.3316, 0.8161, 0.8218], ["Hf", 0.3717, 0.5571, 0.1572], ["O", 0.3662, 0.0241, 0.963], ["O", 0.5588, 0.1575, 0.8131], ["Mg", 0.9942, 0.1789, 0.1129], ["O", 0.7571, 0.6538, 0.1354], ["O", 0.2405, 0.4623, 0.0605], ["Mg", 0.9362, 0.6253, 0.7858], ["O", 0.7702, 0.4405, 0.0138]]}, "run_times": ["r²SCAN and HSE06 on the channel in our DFT code, 2 runs (3 to 12 atoms): 10 to 58 s each on 16 vCPUs (AMD EPYC).", "melt, quench and vibrations of the glass with PET-MAD, 6 runs (98 atoms): 1,162 to 2,651 s each on 4 vCPUs (AMD EPYC, Intel Xeon).", "r²SCAN relaxation of the glass in our DFT code, 6 runs (98 atoms): 187 to 298 s each on 16 vCPUs (AMD EPYC).", "levels of the glass in our DFT code, once with HSE06 and twice with dielectric-dependent PBE0, 6 runs (98 atoms): 358 to 426 s each on 16 vCPUs (AMD EPYC).", "melt and quench of the film with PET-MAD, 16 runs (138 atoms): 1,072 to 2,748 s each on 4 vCPUs (AMD EPYC, Intel Xeon).", "relaxation of the sheet on the film with PET-MAD and D3, 16 runs (174 atoms): 331 to 861 s each on 4 vCPUs (AMD EPYC, Intel Xeon).", "r²SCAN+rVV10 relaxation of the stack in our DFT code, 16 runs (174 atoms): 94 to 286 s each on 16 vCPUs (AMD EPYC, Intel Xeon)."]}